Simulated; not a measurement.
{"formula": "AgNi2GaF8", "space_group": "Cmmm", "property": "altermagnetism and spin splitting", "method": {"name": "r²SCAN+U (U = 2.4 eV on Ni)", "program": "dft", "known_error": "Its classing of a given order agreed with a second analysis for all 137 antiferromagnets in our tests, so it is as sure as the calculated order and structure."}, "notes": ["These values belong to the calculated collinear order, which may well not be the real one, and another order would have others.", "The remaining notes are on the crystal's structure and ground state.", "In our tests on five chlorides and bromides, the gap in r²SCAN with a U was up to 1.5 eV too narrow. We have tested no fluoride, whose gap may be several eV too narrow.", "r²SCAN+U can choose the wrong magnetic order, or give one to a crystal that really has none."], "values": {"is_altermagnet": false, "largest_spin_moment_within_a_sphere_μB": 1.75}, "structure": {"cell": {"a": 6.656, "b": 6.807, "c": 6.489}, "sites": [["Ag", "2a", 0, 0, 0], ["Ni", "4l", 0, 0.5, 0.2528], ["Ga", "2d", 0, 0, 0.5], ["F", "4i", 0, 0.3286, 0], ["F", "4j", 0, 0.2915, 0.5], ["F", "8o", 0.2032, 0, 0.2999]], "relaxed_in": "r²SCAN+U (U = 2.4 eV on Ni)", "starting_structure": "a calculated one from the Alexandria database"}, "ground_state": {"method": "r²SCAN+U", "program": "dft", "energy_above_hull_meV_per_atom": 85, "magnetic_order": "antiferromagnetic"}, "notes_on_the_results": {"notes": ["In the calculated order, spins are opposed in all of the Ni–Ni pairs at 3.21 Å and in all at 3.28 Å. The real crystal's pattern can be another.", "It isn't an altermagnet, since an inversion takes one spin's atoms to the other's, which makes the two spins' bands the same at every k-point. None of the orders that were searched is one."]}}